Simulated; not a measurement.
{"formula": "KIn3Cl6", "space_group": "P2_1/c", "property": "Bader charges", "method": {"name": "r²SCAN+rVV10, with Bader's analysis of the density", "program": "our DFT code", "known_error": "In our tests on over 100 crystals, our DFT code's and VASP's mean charges of an element differed by 0.01 e in the median, and by about 0.3 e at most, in perchlorates, where our DFT code's match a calculation with all the electrons."}, "notes": ["Sites are numbered by element in the order of the structure's list, and are given only where an element's atoms differ by 0.05 e or more.", "A Bader charge is not an oxidation state: in a salt it's usually smaller, and in an alloy it also counts how the atoms share the space.", "Our own script averages the atoms' charges, and gives any maximum of the density on a bond between two like atoms of a non-metal or metalloid to those atoms.", "The remaining notes are on the crystal's structure and ground state.", "The gap of a halide in r²SCAN+rVV10 is typically 25 to 35% too narrow, by our tests."], "structure": {"cell": {"a": 6.806, "b": 8.222, "c": 11.889, "beta": 119.64}, "sites": [["K", "2a", 0, 0, 0], ["In", "2d", 0.5, 0, 0.5], ["In", "4e", 0.1974, 0.0796, 0.7375], ["Cl", "4e", 0.1551, 0.1545, 0.4726], ["Cl", "4e", 0.2779, 0.7399, 0.4279], ["Cl", "4e", 0.3979, 0.0653, 0.2689]], "relaxed_in": "r²SCAN+rVV10", "starting_structure": "a calculated one from the Alexandria database"}, "values": {"mean_charges_e": {"K": 0.86, "In": 1.12, "Cl": -0.7}, "charges_of_unlike_sites_e": {"In1": 1.75, "In2": 0.8}, "mean_basin_volumes_Å3": {"K": 21.1, "In": 24.9, "Cl": 31.9}}, "ground_state": {"method": "r²SCAN+rVV10", "program": "our DFT code", "energy_above_hull_meV_per_atom": 29, "magnetic_order": "none"}, "run_times": {"this_property": ["Our DFT code, r²SCAN+rVV10 single point with Bader charges (20 atoms, 72 k-points): 21 s on 16 vCPUs (Intel Xeon)."]}}